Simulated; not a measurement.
{"formula": "Pu3Br3Cl4", "space_group": "I-43d", "property": "electric field gradients and quadrupole couplings", "method": {"name": "r²SCAN+U (U = 1 eV on Pu)", "program": "dft", "known_error": "In our tests on 74 crystals, none a known magnet or with a U, 83 quadrupole couplings lay typically 10% from the measured ones, but small ones can be far off, and in four salts with nearly degenerate d orbitals Fe's Mössbauer splittings were mostly 1.6 to 3 times too large."}, "notes": ["The gradients are for atoms at rest. Vzz is the tensor's principal value of largest size. A coupling is the size of eQVzz/h, for the isotope's tabulated quadrupole moment Q (Stone, IAEA, INDC(NDS)-0833, 2021).", "Spin–orbit coupling is left out, which can move the gradients at and beside Pu. In our tests it moved some heavy elements' by next to nothing, and Bi's in Bi₂Se₃ by over half.", "The gradients are those of the magnetic state, whose order, uneven filling of the orbitals or slight distortion can give a site a gradient or an asymmetry that the structure's symmetry forbids. Where it makes a site's atoms differ, the largest is given. An NQR line leaves out the hyperfine field of that order, which would split it.", "The remaining notes are on the crystal's structure and ground state.", "In our tests, r²SCAN+U put plutonium's dihalides, Pu₂Cl₅ and Pu₂Br₅ 40 to 110 meV per atom below mixtures of the metal and the trihalide. That is doubtful, since a study of the phase diagram of Pu and PuCl₃ found no lower chloride (Los Alamos report LADC-5728).", "The ground state's moments on plutonium are the spins alone, without the orbital moments that spin–orbit coupling brings. The real moments on plutonium, and their order, may be quite different, and in many such metals they vanish.", "r²SCAN+U can choose the wrong magnetic order, or give one to a crystal that really has none."], "caution": "Some of these results are doubtful; see the notes after them.", "values": {"sites": {"Pu": {"Vzz_1e21_V_per_m2": null}, "Br": {"Vzz_1e21_V_per_m2": -6.75, "asymmetry": 0.07, "isotope": "79Br", "quadrupole_coupling_size_MHz": 50.3, "highest_NQR_line_MHz": 25.2}, "Cl": {"Vzz_1e21_V_per_m2": -4.93, "asymmetry": 0.05, "Vzz_axis": "along ⟨111⟩", "isotope": "35Cl", "quadrupole_coupling_size_MHz": 9.75, "highest_NQR_line_MHz": 4.88}}}, "structure": {"cell": {"a": 10.41}, "sites": [["Pu", "12a", 0.375, 0, 0.25], ["Br", "12b", 0.875, 0, 0.25], ["Cl", "16c", 0.1696, 0.1696, 0.1696]], "relaxed_in": "r²SCAN+U (U = 1 eV on Pu)", "starting_structure": "a calculated one from the Alexandria database"}, "ground_state": {"method": "r²SCAN+U", "program": "dft", "energy_above_hull_meV_per_atom": 0, "magnetic_order": "ferromagnetic"}, "notes_on_the_results": {"notes": ["In 10²¹ V/m², Vzz comes out as −14.6 (asymmetry 0.25) at Pu. That isn't given as a value, since the f shell may be partly filled, and this calculation can't be relied on for which of its orbitals are filled.", "Among the atoms of Cl, Vzz lies along 7 different directions.", "By Löwdin's projections, Cl's p orbital along the axis of Vzz holds 1.86 electrons, and the two across it 1.77 each on average. These counts move charge from anions to cations, so they compare only between sites with like neighbours, and to about 0.03 electron. In our tests an imbalance of under 0.2 electron followed the gradient poorly.", "At Br, a coarser mesh of k-points may change the gradient by up to a quarter, or by 0.04 × 10²¹ V/m² where it is small.", "The remaining notes are on the crystal's structure and ground state.", "An order of the f orbitals strains the crystal by up to 0.2% and shifts atoms by up to 0.02 Å, which is averaged out in the structure that is given.", "The electrons with a U may settle in several states, and this is the lowest that a search found in this cell.", "The crystal comes out as a metal with its U, which suits insulators: a U favours moments, and an order of charges or orbitals that would open a gap can be missed."]}, "run_times": {"this_property": ["r²SCAN+U single point with electric field gradients, 2 runs (20 atoms, spin-polarised): 4.2 min (6×6×6 k-mesh) and 11 min (7×7×7 k-mesh) on 16 vCPUs (Intel Xeon).", "r²SCAN+U single point (20 atoms, 6×6×6 k-mesh, spin-polarised): 7.7 min on 16 vCPUs (Intel Xeon).", "Together these used 6.2 vCPU-hours."]}}